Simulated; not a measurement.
{"formula": "Mo2O4(P2O7)", "space_group": "Pnma", "property": "point defect", "of": {"defect": "F on O's site", "site": ["O", "4c", 0.046, 0.25, 0.0758]}, "method": {"name": "HSE06 supercell at one k-point, with the atoms held where r²SCAN left them after a search in PBEsol, and corrected for its size", "program": "VASP 6.6.1, with our DFT code for the band gap and the permittivities, and pydefect 0.10.1 for the correction"}, "notes": ["Only the nearest neighbours are listed, so longer bonds may be left out.", "In such a compound of Mo, HSE06's gap may be too wide as well as too narrow, and the levels' depths err with it.", "The remaining notes are on the crystal's structure and ground state.", "A real form can lie above another if it is made at high pressure or temperature. DFT can also misrank two forms, as r²SCAN puts rutile above anatase, and hcp Co above bcc.", "In a wide-gap oxide of Ti, V, Nb, Ta, Mo or W, the gap in r²SCAN is typically 0 to 15% below the measured edge of absorption, by our tests."], "caution": "Some of these results are doubtful; see the notes after them.", "values": {"host_band_gap_eV": 4.22, "stable_charges": [1, 0], "transition_levels": [{"charges": "+1/0", "above_valence_band_eV": 2.52, "below_conduction_band_eV": 1.7}]}, "structure": {"cell": {"a": 12.681, "b": 6.315, "c": 10.621}, "sites": [["Mo", "4c", -0.0005, 0.25, 0.2231], ["Mo", "4c", 0.2498, 0.25, 0.4778], ["P", "4c", 0.0306, 0.25, 0.6883], ["P", "4c", 0.3436, 0.25, 0.9861], ["O", "4c", 0.046, 0.25, 0.0758], ["O", "4c", 0.107, 0.25, 0.5806], ["O", "4c", 0.112, 0.25, 0.3145], ["O", "4c", 0.3299, 0.25, 0.6019], ["O", "4c", 0.3363, 0.25, 0.3516], ["O", "4c", 0.4101, 0.25, 0.1006], ["O", "4c", 0.414, 0.25, 0.8633], ["O", "8d", 0.037, 0.0547, 0.7719], ["O", "8d", 0.2265, 0.5558, 0.4703]], "relaxed_in": "r²SCAN", "starting_structure": "a measured one from the Crystallography Open Database"}, "ground_state": {"method": "r²SCAN", "program": "our DFT code", "energy_above_hull_meV_per_atom": 17, "magnetic_order": "none"}, "notes_on_the_results": {"notes": ["Charges from +1 to −1 were calculated, in a supercell of 120 atoms whose images lie 12.4 Å apart. There, at one mean-value k-point, away from Γ, VASP relaxed eleven defect structures with PBEsol, and then, with r²SCAN, the best at each charge that the defect held. A relaxation stops, often at its first step in the second functional, once it is predicted to gain under 4 meV more in the first or 8 meV in the second, and that gain is counted. One that runs out of steps may have up to 50 meV left. The size correction (after Kumagai and Oba) uses a static permittivity of 5.9 to 10.5 by axis. Of three sites it is on the one that is lowest at a charge of +1, by 1.13 and 1.91 eV in PBEsol. Its other charges were started only there, and on another site its levels may differ. Of the nine sites that O has, only three were calculated.", "VASP then ran HSE06 on two of the defect's structures and on the perfect cell, with the atoms held. Those are the states that were stable in r²SCAN or might become so, and the hybrid hasn't tested any other charge. The valence-band top is the perfect cell's highest level, moved by r²SCAN's step from its k-point to the true top, and the gap of 4.2 eV is HSE06's by our DFT code.", "As the Fermi level rises through the gap, the defect's charge goes from +1 to 0. (+1/0) lies 2.52 eV above the valence-band top and 1.70 eV below the conduction-band bottom. No negative state was found to be stable in the gap.", "Counting from the valence-band top, the study from r²SCAN's energies, in the same gap, has (+1/0) at 2.77 eV.", "At a charge of +1, it has 1 Mo at 1.83 Å, where O had 1 Mo at 1.67 Å. At a charge of 0, with one unpaired electron and 82% of the atoms' spin on one Mo, it has 1 Mo at 1.89 Å, where O had 1 Mo at 1.67 Å.", "At a charge of +1, HSE06 leaves a force of 1.0 eV/Å, net of any in the perfect cell, on an atom, so that state might gain up to some tenths of an eV by relaxing.", "At a charge of −1 the extra electrons spread widely from each of the search's usual starting structures that settled in PBEsol, whose conduction band lies too low. So three distorted starting structures were relaxed again at a k-point where that band lies 0.06 eV higher. None gave a settled structure with those electrons localised in the gap. A DX centre isn't ruled out.", "The remaining notes are on the crystal's structure and ground state.", "The crystal lies 17 meV per atom above another structure of this formula, one built by analogy with a form of W₂P₂O₁₁, in space group Pnma too but with its atoms arranged differently."], "on_the_method": {"known_error": "Twenty donors' levels were 0.13 eV from measured ones on average, but the eight deeper than 0.1 eV were 0.3 off and the worst 1.2."}}, "run_times": {"this_property": ["Our DFT code, r²SCAN single point (60 atoms, 12 k-points): 30 s on 4 vCPUs (AMD EPYC).", "Our DFT code, HSE06 single point with band energies (60 atoms, 12 k-points, bands at 2 k-points): 5.6 min on 32 vCPUs (AMD EPYC).", "Our DFT code, r²SCAN single point with band energies (60 atoms, 45 k-points, bands at 4 k-points): 19 s on 16 vCPUs (AMD EPYC).", "Our DFT code, r²SCAN DFPT Γ-point phonons, permittivity and Born charges with their ground state (60 atoms, 12 k-points, further k-points of its own for the field's response): 3.7 min on 16 vCPUs (AMD EPYC).", "pydefect, finite-size charge corrections, 12 runs: 2 to 3 s each on 4 vCPUs (AMD EPYC), summing to 35 s.", "Its runs, timed or not, include those on the perfect crystal, and the semilocal search for the defect's structures."]}}